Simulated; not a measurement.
{"step": "Mo(NH)F* → Mo(NH)* + F*", "face": "β-Mo₂N(001)", "about": "Part of a network of reactions for the thermal atomic layer deposition of Mo2N on itself. The slab was cut from the crystal at rev-vdW-DF2's lattice (a = 4.244, c = 7.987 Å), and is 10.3 Å thick, with its lowest 67% of atoms held and Mo and N outermost. In rev-vdW-DF2 it had the lowest surface energy of 12 endings with the film's own formula, of 8 low-index faces that aren't polar, each in its smallest cell. In rev-vdW-DF2's tests of this slab with Cl, CO and an adatom, a finer k-mesh than the energies' moved an energy of adsorption by up to 0.03 eV (1.3%), a wider cell (where the site was the same) by 0.01 eV (0.4%), and more held layers by 0.01 eV (0.6%), where the percentages are of those energies' mean size. In rev-vdW-DF2 3.5% of the bulk crystal's phonon modes are imaginary, down to 125i cm⁻¹, so it may distort, though this slab didn't. By that functional's static energies this ending would take up more N wherever the film is stable, so a lone fragment here binds to a face that would probably be partly covered. Vibrations are taken on a rigid slab, so by the reduced mass the stretch of a bond to one of its N, other than H's, can be a quarter or more too low. The film is taken to be this form of the crystal, though it may grow in another, or be amorphous.", "method": "Plane-wave PAW DFT in our DFT code. rev-vdW-DF2 made the structures and vibrations, from starts that learned potentials proposed, and r²SCAN+rVV10, optB88-vdW and RPBE are single points on those structures. optB88-vdW is close kin to rev-vdW-DF2, so their agreement shows little, and RPBE has no dispersion, so it binds large fragments too weakly. A star marks what is adsorbed. Each fragment is alone in its cell on a clean face, where a film that grows is crowded and rough. Energies are electronic, with no zero-point energy unless they say so. The slab is Mo72N36, with its lowest 72 atoms held, in a cell of 1.08 nm² by 25 Å, with a dipole correction. Its k-mesh is 2×2 shifted for structures and 3×3 shifted for energies, which are extrapolated from a Gaussian smearing of 0.2 eV. Each energy had a search for lower electronic states. rev-vdW-DF2's also tested for a magnet, and the other methods have spin only where it found one. Wavenumbers are with the slab held still, so by the reduced mass the stretch of a bond to one of its atoms is too low, by up to about half where that atom is much the lighter. Reactants and products are each at their lowest found, and apart, from runs that aren't among those timed here. Atoms count as bonded within 1.22 times the sum of their covalent radii plus 0.1 Å, and hollows of different stacking aren't told apart.", "search": "The learned potential PET-MAD began 18 scans and 40 guesses with the bonds half made, and refined the lowest, which it also tried at 24 other places. Another learned potential climbed from 32 copies of the lowest tops. A second search began from a low pose of Mo(NH)F* that DFT had relaxed, and DFT also tried pulling that apart. DFT tried 4 of the lowest paths, and a lower one may exist. Moves between sites and conformers are taken to be faster than the step. One calculator jumped between all these structures, which is the likely cause of any warning on its trajectory's energy.", "known_errors": ["Against 15 barriers of small molecules on Ru, Rh, Ir and NiAl, derived from measurements (three are those of functionals that match molecular beams, one of them RPBE), the mean absolute error was 0.41 eV (46% of the mean size) in rev-vdW-DF2, 0.50 (55%) in r²SCAN+rVV10, 0.35 (39%) in optB88-vdW and 0.16 (18%) in RPBE. On average rev-vdW-DF2 put the 7 from the gas 0.56 eV (77%) too low, the 5 splittings on the surface 0.29 eV (31%) too low and the 3 recombinations 0.28 eV (22%) too high. In rev-vdW-DF2, 29 differences between them of over 0.2 eV (0.87 on average) were 58% off, and 86% had the right sign. So rev-vdW-DF2 missed our pass mark (0.2 eV and 25%, with differences under 50% off and 85% right in sign). RPBE met it. Trends between faces are barely tested. No measured case had a halogen, a precursor or a large ligand, or was on Mo or a silicide.", "In all 26 whole reactions that were checked against tabulated enthalpies (of metal halides, carbonyls and RuO₄), all four methods put the way from the gaseous precursor to the film too far uphill, by a mean 1.6 to 1.9 eV a molecule (47% to 57% of the mean size). Their spread doesn't show this error, and how it's shared among the steps is unknown.", "A random 162 steps were searched again on PET-MAD alone, about three times as hard and from another seed. In rev-vdW-DF2 its top was over 0.1 eV lower (about 14% of a typical barrier) in 24, and that much higher in 11. Only 10 of the lower ones were converged saddles that lead to the products, and those were at most 0.5 eV lower.", "As a test of the program alone, VASP made r²SCAN+rVV10 single points on the same structures for 1099 steps of smaller fragments without spin. Its barriers differed from our DFT code's by a mean 0.004 eV (0.6% of their mean size), and by at most 0.03."], "outcome": "The top is a saddle that was converged on DFT's forces, with a negative curvature along its mode. DFT relaxations from its two sides gave the structures before and after it. Those could stop at 0.05 eV/Å, so either may be a shelf and no true minimum.", "top_above_the_reactants_eV": {"rev-vdW-DF2": 1.32, "r²SCAN+rVV10": 1.31, "optB88-vdW": 1.23, "RPBE": 1.32, "range": "0.09 eV, 7% of their mean size (0.09 eV without RPBE)"}, "reaction_energy_eV": {"rev-vdW-DF2": 1.09, "r²SCAN+rVV10": 1.16, "optB88-vdW": 1.07, "RPBE": 1.03, "range": "0.13 eV, 12% of their mean size (0.09 eV without RPBE)", "signs": "agree"}, "rates": {"about": "By transition-state theory, at kT/h over the highest in free energy of the top and the two sides, with no tunnelling, diffusion or count of equivalent paths. Where two fragments meet, a constant is per site, and is to be multiplied by both coverages. The adsorbate's atoms vibrate harmonically on a rigid slab, with imaginary modes and those under 50 cm⁻¹ raised to that, which understates the entropy of what is loosely bound.", "°C": [200, 300, 400], "forward": {"rev-vdW-DF2_zero_point_change_to_the_top_eV": -0.02, "rev-vdW-DF2_prefactor_over_the_top_at_300_°C_per_s": "6.7e+12", "log10_rate_constant_per_s": {"rev-vdW-DF2": [-1.0, 1.4, 3.2], "r²SCAN+rVV10": [-0.9, 1.5, 3.2], "optB88-vdW": [0.0, 2.2, 3.8], "RPBE": [-1.0, 1.4, 3.1], "range": [1.0, 0.8, 0.7], "range_without_RPBE": [1.0, 0.8, 0.6]}}, "backward": {"rev-vdW-DF2_zero_point_change_to_the_top_eV": 0.01, "rev-vdW-DF2_prefactor_over_the_top_at_300_°C_per_s": "1.5e+12", "log10_rate_constant_per_s": {"rev-vdW-DF2": [9.6, 10.1, 10.4], "r²SCAN+rVV10": [10.6, 10.8, 11.0], "optB88-vdW": [10.4, 10.7, 10.9], "RPBE": [8.9, 9.5, 9.9], "range": [1.7, 1.3, 1.1], "range_without_RPBE": [1.0, 0.7, 0.6]}}}, "in_rev-vdW-DF2": {"apart": {"Mo(NH)F*": "Mo to 4 Mo; F to 1 Mo; N to 1 Mo", "Mo(NH)*": "Mo to 4 Mo; N to 1 Mo", "F*": "F to 1 Mo"}, "along_the_path": {"before": {"eV_against_the_top_on_the_structures_mesh": -0.96, "parting_Mo1–F2_Å": 1.89, "bonded": "Mo to 4 Mo; N to 1 Mo"}, "top": {"eV_against_the_top_on_the_structures_mesh": 0.0, "parting_Mo1–F2_Å": 2.66, "bonded": "Mo to 3 Mo and 1 N; F to 1 Mo; N to 1 Mo"}, "after": {"eV_against_the_top_on_the_structures_mesh": -0.2, "parting_Mo1–F2_Å": 4.07, "bonded": "Mo to 4 Mo; F to 1 Mo; N to 1 Mo"}}, "at_the_top": {"bonds_to_the_slab_Å": {"Mo1–Mo(s)": [2.22, 2.71, 3.28], "Mo1–N(s)": [2.55], "F2–Mo(s)": [2.06], "N3–Mo(s)": [2.1]}, "own_bonds_Å": {"Mo1–N3": 1.93, "N3–H4": 1.03}, "bader_charge_e": -0.83, "bader_charges_e": {"Mo1": 0.76, "F2": -0.73, "N3": -1.2, "H4": 0.35}, "work_function_eV": {"clean": 4.15, "with_it": 4.16}, "d_band_centre_of_the_bonded_atoms_when_clean_eV": -0.32, "largest_move_of_a_slab_atom_Å": 0.24, "wavenumbers_cm-1": "66i 97 118 153 211 245 378 424 572 599 814 3301", "structure_Å": "Mo1 0.00 0.00 1.51; F2 0.95 2.47 1.77; N3 0.33 -1.89 1.72; H4 -0.10 -2.44 2.48; Mo(s) 1.04 0.18 -0.45; N(s) -0.62 1.77 -0.21; Mo(s) -2.06 0.13 -0.24; Mo(s) 0.82 -2.71 -0.15; Mo(s) 1.01 3.14 -0.18"}}, "doubts": ["Some of these results are doubtful; see the notes after them."], "notes_on_the_results": {"doubts": ["Mo(NH)* had the program's warning on its electronic state: density in vacuum."]}, "run_times": ["a search for a fragment's poses with the learned potential PET-MAD (112 atoms): 628 s on 16 vCPUs (AMD EPYC).", "a search for a step's saddles with the learned potential PET-MAD, 2 runs (112 atoms): 1,113 to 1,197 s each on 16 vCPUs (AMD EPYC, Intel Xeon).", "rev-vdW-DF2 search for a saddle and its ends in our DFT code, with the learned potential PET-MAD choosing the steps, 4 runs (112 atoms): 647 to 5,360 s each on 16 vCPUs (AMD EPYC, Intel Xeon).", "rev-vdW-DF2 relaxation of a slab in our DFT code (108 atoms): 56 s on 16 vCPUs (AMD EPYC).", "rev-vdW-DF2 single point on a slab in our DFT code, with a search for lower electronic states, 3 runs (108 to 112 atoms): 35 to 1,521 s each on 16 vCPUs (AMD EPYC, Intel Xeon).", "r²SCAN+rVV10 single point on a slab in our DFT code, with a search for lower electronic states, 2 runs (108 to 112 atoms): 220 to 332 s each on 16 vCPUs (AMD EPYC, Intel Xeon).", "optB88-vdW single point on a slab in our DFT code, with a search for lower electronic states, 2 runs (108 to 112 atoms): 63 to 247 s each on 16 vCPUs (AMD EPYC, Intel Xeon).", "RPBE single point on a slab in our DFT code, with a search for lower electronic states, 2 runs (108 to 112 atoms): 68 to 180 s each on 16 vCPUs (AMD EPYC, Intel Xeon).", "searches for saddles and their ends with a learned potential, and not DFT (112 atoms): 31 s on one shared H100.", "rev-vdW-DF2 force constants of an adsorbate by finite differences in our DFT code (112 atoms): 1,247 s on 16 vCPUs (Intel Xeon)."]}